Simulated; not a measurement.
{"step": "Ti(NH3)F4* → TiF4* + NH3*", "face": "TiN(100)", "about": "Part of a network of reactions for the thermal atomic layer deposition of TiN on itself. The slab was cut from the crystal at rev-vdW-DF2's lattice (a = 4.230 Å), and is 6.4 Å thick, with its lowest 50% of atoms held and N and Ti outermost. In rev-vdW-DF2 it had the lowest surface energy of 6 endings with the film's own formula, of 6 low-index faces that aren't polar, each in its smallest cell. In rev-vdW-DF2's tests of this slab with Cl, CO and an adatom, a finer k-mesh than the energies' moved an energy of adsorption by up to 0.03 eV (1.4%), a wider cell (where the site was the same) by 0.010 eV (0.5%), and more held layers by 0.12 eV (6.2%), where the percentages are of those energies' mean size. Its low work function can bring the program's warning of density in the vacuum, but 7.5 Å more vacuum moved the energies of NH₃, NH₂ and Br by under 0.001 eV (0.1% of their binding). Vibrations are taken on a rigid slab, so by the reduced mass the stretch of a bond to one of its N, other than H's, can be a quarter or more too low.", "method": "Plane-wave PAW DFT in our DFT code. rev-vdW-DF2 made the structures and vibrations, from starts that learned potentials proposed, and r²SCAN+rVV10, optB88-vdW and RPBE are single points on those structures. optB88-vdW is close kin to rev-vdW-DF2, so their agreement shows little, and RPBE has no dispersion, so it binds large fragments too weakly. A star marks what is adsorbed. Each fragment is alone in its cell on a clean face, where a film that grows is crowded and rough. Energies are electronic, with no zero-point energy unless they say so. The slab is Ti48N48, with its lowest 48 atoms held, in a cell of 1.07 nm² by 27.5 Å, with a dipole correction. Its k-mesh is 2×2 shifted for structures and 3×3 for energies, which are extrapolated from a Gaussian smearing of 0.2 eV. Each energy had a search for lower electronic states. rev-vdW-DF2's also tested for a magnet, and the other methods have spin only where it found one. Wavenumbers are with the slab held still, so by the reduced mass the stretch of a bond to one of its atoms is too low, by up to about half where that atom is much the lighter. Reactants and products are each at their lowest found, and apart, from runs that aren't among those timed here. For a metal complex that any cycle doses, a whole silane, H2, O2, O3 and N2O, that is only among the forms in which it lands from the gas. Atoms count as bonded within 1.22 times the sum of their covalent radii plus 0.1 Å, and hollows of different stacking aren't told apart.", "search": "The learned potential PET-MAD began 18 scans and 40 guesses with the bonds half made, and refined the lowest, which it also tried at 24 other places. Another learned potential climbed from 32 copies of the lowest tops. DFT tried 5 of the lowest paths, and a lower one may exist. Moves between sites and conformers are taken to be faster than the step. One calculator jumped between all these structures, which is the likely cause of any warning on its trajectory's energy.", "known_errors": ["Against 15 barriers of small molecules on Ru, Rh, Ir and NiAl, derived from measurements (three are those of functionals that match molecular beams, one of them RPBE), the mean absolute error was 0.41 eV (46% of the mean size) in rev-vdW-DF2, 0.50 (55%) in r²SCAN+rVV10, 0.35 (39%) in optB88-vdW and 0.16 (18%) in RPBE. On average rev-vdW-DF2 put the 7 from the gas 0.56 eV (77%) too low, the 5 splittings on the surface 0.29 eV (31%) too low and the 3 recombinations 0.28 eV (22%) too high. In rev-vdW-DF2, 29 differences between them of over 0.2 eV (0.87 on average) were 58% off, and 86% had the right sign. So rev-vdW-DF2 missed our pass mark (0.2 eV and 25%, with differences under 50% off and 85% right in sign). RPBE met it. Trends between faces are barely tested. No measured case had a halogen, a precursor or a large ligand, or was on Mo or a silicide.", "In all 26 whole reactions that were checked against tabulated enthalpies (of metal halides, carbonyls and RuO₄), all four methods put the way from the gaseous precursor to the film too far uphill, by a mean 1.6 to 1.9 eV a molecule (47% to 57% of the mean size). Their spread doesn't show this error, and how it's shared among the steps is unknown.", "A random 162 steps were searched again on PET-MAD alone, about three times as hard and from another seed. In rev-vdW-DF2 its top was over 0.1 eV lower (about 14% of a typical barrier) in 24, and that much higher in 11. Only 10 of the lower ones were converged saddles that lead to the products, and those were at most 0.5 eV lower.", "As a test of the program alone, VASP made r²SCAN+rVV10 single points on the same structures for 1099 steps of smaller fragments without spin. Its barriers differed from our DFT code's by a mean 0.004 eV (0.6% of their mean size), and by at most 0.03."], "outcome": "The top is a saddle that was converged on DFT's forces, with a negative curvature along its mode. DFT relaxations from its two sides gave the structures before and after it. Those could stop at 0.05 eV/Å, so either may be a shelf and no true minimum.", "reaction_energy_eV": {"rev-vdW-DF2": 0.2, "r²SCAN+rVV10": 0.26, "optB88-vdW": 0.22, "RPBE": 0.36, "range": "0.16 eV, 62% of their mean size (0.06 eV without RPBE)", "signs": "agree"}, "in_rev-vdW-DF2": {"apart": {"Ti(NH3)F4*": "Ti to 1 N and 4 Ti; F to 1 Ti (×4)", "TiF4*": "Ti to 1 N and 4 Ti; F to 1 Ti (×4)", "NH3*": "N to 1 Ti"}, "along_the_path": {"before": {"eV_against_the_top_on_the_structures_mesh": -0.48, "parting_Ti1–N6_Å": 2.46, "bonded": "Ti to 1 N and 4 Ti; F to 1 Ti (×3); N to 1 Ti"}, "top": {"eV_against_the_top_on_the_structures_mesh": 0.0, "parting_Ti1–N6_Å": 3.59, "bonded": "Ti to 1 N and 4 Ti; F to 1 Ti (×3)"}, "after": {"eV_against_the_top_on_the_structures_mesh": -1.29, "parting_Ti1–N6_Å": 4.65, "bonded": "Ti to 1 N and 4 Ti; F to 1 Ti (×4); N to 1 Ti"}}, "at_the_top": {"bonds_to_the_slab_Å": {"Ti1–N(s)": [1.96], "Ti1–Ti(s)": [2.93, 3.0, 3.04, 3.19], "F2–Ti(s)": [2.08], "F3–Ti(s)": [2.12], "F5–Ti(s)": [2.12]}, "own_bonds_Å": {"Ti1–F2": 1.96, "Ti1–F3": 1.91, "Ti1–F4": 1.83, "Ti1–F5": 1.97, "N6–H7": 1.02, "N6–H8": 1.02, "N6–H9": 1.02}, "bader_charge_e": -0.75, "bader_charges_e": {"Ti1": 2.07, "F2": -0.73, "F3": -0.71, "F4": -0.68, "F5": -0.74, "N6": -1.06, "H7": 0.34, "H8": 0.4, "H9": 0.36}, "work_function_eV": {"clean": 3.17, "with_it": 3.89}, "d_band_centre_of_the_bonded_atoms_when_clean_eV": 0.79, "largest_move_of_a_slab_atom_Å": 0.16, "wavenumbers_cm-1": "165i 48 89 92 116 127 133 181 190 222 236 263 279 311 343 358 401 409 477 516 626 1121 1581 1604 3324 3433 3451", "structure_Å": "Ti1 0.00 0.00 2.04; F2 1.92 0.39 2.03; F3 0.34 -1.88 2.05; F4 -0.14 1.18 3.44; F5 -1.95 -0.29 2.07; N6 -1.71 3.13 2.46; H7 -2.06 4.07 2.67; H8 -0.89 2.98 3.05; H9 -2.40 2.45 2.79; Ti(s) -0.54 2.34 -0.06; Ti(s) 2.09 0.58 -0.03; Ti(s) -2.21 -0.29 -0.03; Ti(s) 0.37 -2.01 -0.07; N(s) -0.06 0.16 0.08"}}, "notes_on_the_results": {"doubts": ["The minimum just after the top lies 0.29 eV below the products apart, so the way back from there is that much higher."]}, "run_times": ["a search for a fragment's poses with the learned potential PET-MAD (105 atoms): 562 s on 16 vCPUs (AMD EPYC).", "a search for a step's saddles with the learned potential PET-MAD (105 atoms): 3,438 s on 16 vCPUs (Intel Xeon).", "rev-vdW-DF2 search for a saddle and its ends in our DFT code, with the learned potential PET-MAD choosing the steps, 2 runs (105 atoms): 1,478 to 2,962 s each on 16 vCPUs (AMD EPYC).", "rev-vdW-DF2 relaxation of a slab in our DFT code (96 atoms): 72 s on 16 vCPUs (Intel Xeon).", "rev-vdW-DF2 single point on a slab in our DFT code, with a search for lower electronic states, 3 runs (96 to 105 atoms): 30 to 1,072 s each on 16 vCPUs (AMD EPYC, Intel Xeon).", "r²SCAN+rVV10 single point on a slab in our DFT code, with a search for lower electronic states, 2 runs (96 to 105 atoms): 173 to 222 s each on 16 vCPUs (AMD EPYC).", "optB88-vdW single point on a slab in our DFT code, with a search for lower electronic states, 2 runs (96 to 105 atoms): 52 to 238 s each on 16 vCPUs (AMD EPYC, Intel Xeon).", "RPBE single point on a slab in our DFT code, with a search for lower electronic states, 2 runs (96 to 105 atoms): 50 to 204 s each on 16 vCPUs (AMD EPYC, Intel Xeon).", "searches for saddles and their ends with a learned potential, and not DFT (105 atoms): 33 s on one shared H100.", "rev-vdW-DF2 force constants of an adsorbate by finite differences in our DFT code, 2 runs (105 atoms): 466 to 473 s each on 16 vCPUs (AMD EPYC)."]}